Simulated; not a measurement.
{"formula": "V9Mo2", "space_group": "C2/m", "property": "relaxed structure and formation energy", "method": {"name": "r²SCAN", "program": "dft", "known_error": "On magnetic metals in our tests, it missed measured formation enthalpies by 0.08 eV per atom and volumes by 2% on average. Its competing phases and elements may have used any of our builds. Put on one zero, their energies agreed within 0.13 meV per atom in nine of ten, but about one magnetic run in fifty ended in another state."}, "notes": ["A learned potential took the relaxation's first steps, and DFT finished it. No distortion of lower symmetry was looked for, except any that an order of spins or orbitals brings, so the crystal may be unstable against one.", "The hull is built from a list of measured and predicted phases of these elements, in the same method. Most of those were relaxed by a learned potential and then loosely by DFT, which in a few left the potential's cell as it was.", "In our tests the cohesive energies of 22 transition metals missed by 0.4 eV per atom on average, and a compound carries its elements' errors in proportion.", "The states at the Fermi level are averaged over about 0.1 eV.", "A label such as V1 counts that element's sites, in the structure's order.", "The formation energy is relative to bcc V and bcc Mo.", "Our list of phases has no other structure of this formula, so none was compared."], "caution": "Some of these results are doubtful; see the notes after them.", "values": {"formation_energy_eV_per_atom": -0.058, "energy_above_hull_meV_per_atom": 10, "cohesive_energy_eV_per_atom": 4.9, "band_gap_eV": 0.0, "states_at_fermi_level_per_eV_per_atom": 1.28, "unenhanced_sommerfeld_coefficient_mJ_per_K2_per_mol_of_atoms": 3.02, "density_g_per_cm3": 7.19, "volume_Å3_per_atom": 13.65, "magnetic_order": "ferromagnetic", "kind_of_order_is_decided_in_this_method": false, "net_moment_μB_per_formula_unit": 0.93, "dimensions_of_bonding": 3, "is_polar": false, "nearest_neighbours_Å": {"V–Mo": 2.52, "V–V": 2.55}, "neighbours": {"V1": "12 V (8 at 2.55 to 2.62 and 4 at 3.00 Å) and 2 Mo at 3.02 Å", "V2": "11 V (5 at 2.57 to 2.63 and 6 at 2.99 to 3.04 Å) and 3 Mo (2 at 2.63 and 1 at 2.65 Å)", "V3": "3 Mo (1 at 2.52 and 2 at 3.02 Å) and 11 V at 2.55 to 3.00 Å", "V4": "11 V at 2.57 to 3.04 Å and 3 Mo (1 at 2.60 and 2 at 2.63 Å)", "V5": "2 Mo at 2.57 and 3.04 Å and 12 V (7 at 2.57 to 2.63 and 5 at 3.00 to 3.01 Å)", "Mo": "12 V (8 at 2.52 to 2.65 and 4 at 3.02 to 3.04 Å) and 2 Mo at 3.06 Å"}, "lowest_mixture_of_other_formulas": [{"formula": "V14Mo", "space_group": "P-1", "share_of_atoms": 0.654, "formation_energy_eV_per_atom": -0.04, "structure_is_from": "our own calculations"}, {"formula": "V3Mo2", "space_group": "R-3m", "share_of_atoms": 0.345, "formation_energy_eV_per_atom": -0.121, "structure_is_by_analogy": true}], "energy_above_that_mixture_meV_per_atom": 10}, "structure": {"cell": {"a": 12.427, "b": 4.29, "c": 6.494, "beta": 119.82}, "sites": [["V", "2a", 0, 0, 0], ["V", "4i", 0.0887, 0, 0.4527], ["V", "4i", 0.1802, 0, 0.9159], ["V", "4i", 0.3644, 0, 0.8171], ["V", "4i", 0.4524, 0, 0.268], ["Mo", "4i", 0.274, 0, 0.3599]], "relaxed_in": "r²SCAN", "before_relaxation": {"source": "a guess, made by putting other elements into another crystal's structure, and relaxing or resizing it with learned potentials", "space_group": "C2/m", "cell": {"a": 12.488, "b": 4.242, "c": 6.569, "beta": 120.31}, "sites": [["V", "2a", 0, 0, 0], ["V", "4i", 0.089, 0, 0.4526], ["V", "4i", 0.1799, 0, 0.9122], ["V", "4i", 0.3647, 0, 0.8199], ["V", "4i", 0.4531, 0, 0.2693], ["Mo", "4i", 0.2739, 0, 0.3603]]}}, "notes_on_the_results": {"notes": ["The relaxed crystal is itself among the listed phases, one built by analogy with a form of V₇W₂Mo₂.", "The magnetic order is undecided, since the lowest states are too close to rank with confidence. DFT often gives a metal weak moments that the real one lacks, so this one's may not be real."]}, "run_times": {"relaxation_and_ground_state": ["The learned potential PET-OMat, first guess at the structure, which DFT may not use (11 atoms): 8 s on 4 vCPUs (AMD EPYC).", "r²SCAN single point, 2 runs (11 atoms): 15 s (240 k-points, light settings) and 22 s (72 k-points, spin-polarised) on 4 vCPUs (Intel Xeon).", "r²SCAN single point, 13 runs: from 11 s (11 atoms, 256 k-points, spin-polarised, light settings) to 57 s (11 atoms, 640 k-points, spin-polarised) on 16 vCPUs, summing to 5.4 min.", "r²SCAN relaxation, 2 runs (11 atoms, spin-polarised): 46 s (270 k-points, 7 steps) and 75 s (640 k-points, 5 steps) on 16 vCPUs (Intel Xeon).", "r²SCAN single point with band energies (11 atoms, 640 k-points, bands at 396 k-points, spin-polarised): 77 s on 16 vCPUs (Intel Xeon).", "Together these used 2.4 vCPU-hours."]}}